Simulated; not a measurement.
{"formula": "IrAs2", "space_group": "P2_1/c", "property": "relaxed structure and ground state", "method": {"name": "RPBE", "program": "dft", "in_general": "The crystal is relaxed with density functional theory in a plane-wave PAW code, using RPBE, a GGA functional, with spin. DFT starts from a learned potential's guess (PET-MAD or PET-OMat) where that lies near the starting structure, and from the starting structure too where the guess goes far. A few collinear magnetic orders are tried wherever a moment survives, and the relaxation keeps the starting symmetry unless such an order lowers it. All this is at 0 K, for perfectly ordered crystals, without zero-point energy, spin–orbit coupling, a Hubbard U or long-range dispersion forces."}, "values": {"volume_Å3_per_atom": 18.33, "density_g_per_cm3": 10.33, "formation_energy_eV_per_atom": -0.398, "band_gap_eV": 0.81, "least_direct_gap_eV": 0.86, "magnetic_order": "none"}, "structure": {"cell": {"a": 6.169, "b": 6.174, "c": 6.272, "beta": 112.94}, "sites": [["Ir", "4e", 0.2274, 0.0002, 0.208], ["As", "4e", 0.1613, 0.1296, 0.816], ["As", "4e", 0.3462, 0.6265, 0.1254]], "relaxed_in": "RPBE", "starting_structure": "a measured one from the Crystallography Open Database", "before_relaxation": {"space_group": "P2_1/c", "cell": {"a": 6.055, "b": 6.072, "c": 6.159, "beta": 113.2}, "sites": [["Ir", "4e", 0.218, 0, 0.207], ["As", "4e", 0.162, 0.134, 0.818], ["As", "4e", 0.349, 0.625, 0.13]]}}, "measured": ["Measured at an unlisted temperature: a = 6.055 Å, b = 6.072 Å, c = 6.159 Å and β = 113.20° (Acta Chemica Scandinavica, 1971; COD 9009907). The relaxed volume is 5.7% larger. In the measured cell, the relaxed fractional coordinates put every atom within 0.06 Å of its measured place."], "notes_on_the_results": {"notes": ["Relaxed IrAs₂: space group P2_1/c, 12 atoms in the primitive cell, 18.33 Å³ per atom, 10.33 g/cm³", "Neighbours: Ir has 6 As at 2.46 to 2.55 Å and 1 Ir at 3.00 Å [IrAs₆ octahedron, angles 81 to 105°]. As1 has 3 Ir (2 at 2.46 and 1 at 2.48 Å) and 1 As at 2.51 Å. As2 has 1 As at 2.51 Å and 3 Ir (1 at 2.53, 1 at 2.54 and 1 at 2.55 Å).", "Formation energy: −0.398 eV per atom, from fcc Ir (space group Fm-3m) and grey As (space group R-3m).", "Magnetism: no moments survive from a start with parallel spins.", "Band gap (RPBE): 0.81 eV, indirect, from the zone-boundary point k = (0.5, 0, 0) to the zone-boundary point k = (0.5, 0.5, −0.5). The least direct gap is 0.86 eV, at a point near k = (0.42, 0.48, −0.54). Here k is in the reciprocal axes of the conventional cell."]}, "run_times": {"this_calculation": ["RPBE single point, 3 runs (12 atoms): from 24 s (48 k-points, spin-polarised) to 29 s (192 k-points) on 4 vCPUs (Intel Xeon), summing to 78 s.", "RPBE relaxation (12 atoms, 96 k-points, 7 steps): 10 s on 16 vCPUs (Intel Xeon).", "RPBE single point with band energies (12 atoms, 5×5×5 k-mesh, bands at 191 k-points): 10 s on 16 vCPUs (AMD EPYC).", "RPBE single point with band energies, 3 runs (12 atoms, 5×5×5 k-mesh): from 22 s (bands at 46 k-points) to 36 s (bands at 71 k-points) on 4 vCPUs (Intel Xeon), summing to 82 s.", "Together these used 16 vCPU-minutes."]}}